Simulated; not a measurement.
{"formula": "YSc2Pt", "space_group": "Cmcm", "property": "plasma frequency and Fermi velocity", "method": {"name": "r²SCAN", "program": "The DFT code and BoltzTraP2 26.3.1", "known_error": "In our tests on 28 metals, its plasma frequencies missed the measured ones by 13% in the median and were mostly too high, most of all in the magnets Fe and FeSn, at 1.7 and 2.6 times the measured."}, "notes": ["BoltzTraP2 interpolated the bands from 1225 irreducible k-points. The sums over the Fermi surface are at 300 K, without spin–orbit coupling. The plasma frequency is Drude's, unscreened. All electrons are taken to have one mean free path λ, which isn't calculated. Correlations that make electrons heavier are left out."], "structure": {"cell": {"a": 4.506, "b": 11.365, "c": 7.464}, "sites": [["Y", "4c", 0, 0.0516, 0.25], ["Sc", "8f", 0, 0.3434, 0.0449], ["Pt", "4c", 0, 0.799, 0.25]], "relaxed_in": "r²SCAN", "starting_structure": "a calculated one from the Alexandria database"}, "values": {"plasma_frequency_eV": 1.96, "rms_fermi_velocity_1e5_m_per_s": 1.61, "resistivity_times_mean_free_path_1e-16_ohm_m2": 22.5, "lowest_plasma_frequency_eV": 1.81, "highest_plasma_frequency_eV": 2.19, "resistivity_times_mean_free_path_along_best_axis_1e-16_ohm_m2": 18.0, "resistivity_times_mean_free_path_along_worst_axis_1e-16_ohm_m2": 26.7}, "ground_state": {"method": "r²SCAN", "program": "dft", "energy_above_hull_meV_per_atom": 44, "magnetic_order": "none"}, "notes_on_the_results": {"notes": ["The plasma frequency is 2.19 eV along c, 1.86 along a and 1.81 along b, with a root mean square of 1.96. On their own k-mesh, these sums have 1.36 states per eV and atom at the Fermi level.", "The resistivity times λ is 18.0 × 10⁻¹⁶ Ω m² along c, 24.8 along a and 26.7 along b, with a harmonic mean of 22.5."]}, "run_times": {"this_property": ["r²SCAN single point with band energies (8 atoms, 240 k-points, bands at 83 k-points): 24 s on 4 vCPUs (AMD EPYC).", "r²SCAN single point with band energies, 6 runs (8 atoms, 240 k-points): from 11 s (bands at 192 k-points) to 25 s (bands at 1,225 k-points) on 16 vCPUs (AMD EPYC), summing to 86 s.", "BoltzTraP2, band interpolation and Boltzmann transport, 4 runs (8 atoms, 7 bands): from 3 s (83 irreducible k-points) to 8 s (1,225 irreducible k-points) on 4 vCPUs (AMD EPYC), summing to 19 s.", "Together these used 26 vCPU-minutes."]}}